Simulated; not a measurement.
{"material": "amorphous SiO₂/largely crystalline HfO₂ with an oxide layer of Tb, at 10.9×10¹⁴ cations/cm²", "family": "thinner and thicker dipole layers between amorphous silica and largely crystalline hafnia", "design": {"dopant": "Tb", "codopant": null, "share": 50, "cations": 12}, "added_cations_1e14_per_cm2": {"Tb": 10.88}, "method": "Learned potentials made this structure. NEP89 quenched the two films, and PET-MAD relaxed them, and then, with every mass set to 25 u, melted the middle of the stack at 5000 K, held it at 3200 K for 4.5 ps, cooled it to 1400 K in 9 ps and then to 100 K, and relaxed it. r²SCAN in our DFT code at 500 eV (PAW, Γ point, dipole correction) then relaxed it for up to 12 steps, towards 0.12 eV/Å. Atoms tagged 0 stayed where the potentials put them, and those tagged 2 moved as one body. The undoped stacks' and crystalline oxides' values were calculated beforehand in our DFT code, with the same PAW files. A threshold shift is the vacuum step of a blank, which is the same stack with a layer of HfO₂, less this stack's. The learned potential is poor for open 4f shells, so it melted Y in place of Tb, and only the DFT relaxation tells the two apart. There Tb is trivalent, with its 4f electrons held in the core, so their levels are left out of the gap. The blank's layer has as many cations as this one. What HSE06 adds to the blank is taken from a blank with eight. No cell was tested for whether bonds still join the silica to the hafnia.", "check_against_measurements": "At this dose the method failed its check. With La, Al and Y, mean shifts from the blank were 0.37 V off, where predicting no shift gives 0.29, though the three came out in the measured order. From the stack with no layer, which wasn't the check's zero, they were 0.20 V off. The measured values were interpolated or scaled from other doses, and the other elements and quantities are unchecked at this one. No measured shift was compared for Tb.", "limits": "There is no silicon channel, gate metal or fixed charge, and the layer was put at the interface by hand. The potentials have no explicit long-range electrostatics. PET-MAD's energies favour large dipoles more than r²SCAN's do, so it probably exaggerates differences between layers. The slab's free faces can set its gap. The melt's height is fixed by an assumed volume for each oxide, which the added thickness mostly repeats.", "note": "This is one small glass. Its step scatters from glass to glass by 0.6 to 1.2 V, depending on the layer, so only the mean of many is a prediction. A state's shares are as our DFT code divides it among the atoms, and another division would give other shares.", "caution": "Some of these results are doubtful; see the notes after them.", "zero_of_the_shifts": "The blank only adds HfO₂ to HfO₂, which should shift nothing, yet its vacuum step lies 0.41 ± 0.05 V from that of the stack with no layer, for an unknown cause. So the zero of these shifts is unsure by about that much, and those from the blank were mostly more negative than the measured ones.", "threshold_shift_of_all_cells_V": {"mean": -0.633, "standard_error": 0.089, "cells": 128, "mean_from_the_stack_with_no_layer": -0.223}, "r2SCAN": {"vacuum_step_hafnia_less_silica_eV": 0.038, "slab_gap_eV": 3.546, "highest_filled_state_shares": {"O": 0.95, "Si": 0.0, "Hf": 0.02, "Tb": 0.02}, "lowest_empty_state_shares": {"O": 0.61, "Si": 0.37, "Hf": 0.0, "Tb": 0.02}, "threshold_shift_V": -1.384, "largest_force_left_eV_per_angstrom": 0.098, "dopants": {"Tb": {"effective_coordination_number": 5.11, "oxygen_bond_angstrom": 2.264, "share_of_its_oxygens_on_Si": 0.39, "share_of_its_oxygens_on_Hf": 0.66}}, "Si_O_Si_bridges": 39, "oxygens_on_one_Si": 18, "O_O_bonds": 0}, "HSE06_on_that_structure": {"vacuum_step_hafnia_less_silica_eV": -0.026, "slab_gap_eV": 4.476}, "structure_from_the_learned_potentials": {"cell_angstrom": [10.5, 10.5, 31.0], "elements": "O Si Si Si O O O Si O O O O O O O Si O O Si Si O O Si O O Si O O Si O Si O Si O Si O O O Si O O O O O Si Si O O O Si O O O O Si O O Si O O O O O Si O Si O Si Si Si O O O O Hf O O O Hf Hf O Hf O Hf Hf O O Hf O O O O Hf O O O O Hf Hf O O O Hf O O Hf O O O O Hf O Hf Hf O O Hf Hf Hf O O O O O O O O O Hf O O Hf Hf Hf Hf O O O O Hf O O O O O O Tb O O O Tb Tb O O O Tb O O O O Tb Tb Tb O O Tb Tb Tb O Tb O Tb O O", "tags": "000101011001010100111011011100010111100000010000100101010111101011000101121212111112222212121112122222221121222112121211212212111121221211222111111111111111111111111111111111", "positions_angstrom": [[7.743, 0.365, 5.733], [9.655, 6.299, 8.352], [7.18, 1.645, 6.608], [8.829, 6.92, 11.381], [1.966, 5.513, 5.936], [2.774, 3.894, 9.926], [10.245, 7.582, 7.567], [2.282, 9.33, 10.51], [3.716, 4.978, 14.975], [6.762, 8.245, 5.539], [7.498, 1.3, 8.187], [0.426, 2.725, 10.879], [8.402, 5.485, 7.702], [1.423, 6.28, 15.229], [0.429, 5.288, 8.274], [4.416, 3.467, 14.954], [3.124, 0.401, 6.96], [3.268, 7.054, 7.698], [0.707, 9.948, 15.674], [2.058, 4.989, 14.458], [7.268, 6.506, 11.265], [9.973, 4.476, 5.982], [5.667, 6.143, 11.27], [4.98, 7.173, 12.368], [5.882, 6.712, 7.526], [6.916, 2.198, 15.395], [9.009, 8.518, 11.602], [7.278, 9.934, 10.233], [1.796, 0.036, 7.83], [5.55, 1.588, 6.409], [4.544, 6.226, 8.284], [1.485, 8.105, 11.161], [3.195, 3.532, 8.376], [9.484, 6.477, 9.923], [6.357, 0.514, 12.841], [6.032, 3.589, 15.077], [7.942, 0.226, 12.566], [1.057, 1.199, 8.724], [6.973, 10.341, 8.735], [4.412, 6.795, 5.4], [4.245, 4.676, 7.902], [9.366, 8.758, 5.548], [4.045, 2.17, 8.485], [5.407, 4.636, 11.69], [7.913, 9.271, 6.128], [8.308, 4.665, 6.304], [7.144, 5.593, 5.501], [2.264, 9.379, 8.875], [5.667, 1.403, 11.715], [2.872, 6.86, 6.12], [5.365, 10.351, 8.377], [4.883, 6.449, 9.853], [7.734, 9.245, 7.777], [3.187, 8.605, 13.529], [6.051, 6.814, 5.914], [9.716, 0.368, 10.53], [7.751, 3.126, 6.278], [8.548, 10.029, 11.248], [6.478, 1.587, 16.833], [8.478, 8.89, 20.238], [10.473, 8.762, 14.811], [1.903, 3.441, 7.364], [9.895, 6.188, 12.348], [0.908, 4.65, 6.841], [6.241, 1.125, 14.337], [4.332, 8.689, 12.394], [0.64, 10.018, 6.859], [0.274, 8.526, 6.368], [4.538, 0.976, 7.527], [0.593, 1.23, 10.315], [1.712, 7.989, 5.73], [1.772, 0.329, 11.045], [3.53, 2.548, 19.617], [2.102, 5.8, 23.779], [10.048, 2.242, 21.434], [10.075, 2.305, 23.572], [1.233, 0.802, 14.92], [2.103, 9.301, 23.782], [4.612, 2.271, 21.476], [4.442, 5.892, 21.567], [8.517, 0.652, 18.838], [6.874, 4.232, 19.957], [0.337, 7.594, 21.79], [3.568, 9.299, 25.179], [6.233, 0.556, 24.078], [7.348, 2.308, 23.78], [4.82, 5.806, 23.595], [6.233, 7.554, 24.078], [7.275, 7.093, 14.806], [4.863, 0.553, 25.552], [5.531, 5.862, 19.856], [7.678, 4.056, 25.596], [9.43, 9.438, 18.281], [0.766, 2.307, 19.816], [8.611, 3.501, 20.856], [7.345, 9.306, 23.783], [8.746, 0.636, 21.667], [3.568, 2.299, 25.18], [8.825, 2.305, 25.16], [10.117, 7.555, 25.527], [7.677, 0.558, 25.595], [10.074, 5.804, 23.572], [3.567, 5.8, 25.177], [4.82, 9.305, 23.596], [0.671, 3.994, 21.862], [0.866, 5.838, 17.5], [2.42, 7.549, 25.596], [5.982, 0.526, 22.008], [2.42, 4.05, 25.595], [4.864, 7.551, 25.553], [0.988, 0.55, 24.06], [6.1, 2.044, 19.898], [4.991, 2.072, 18.022], [0.988, 4.05, 24.058], [0.793, 0.528, 21.916], [2.42, 0.549, 25.6], [7.276, 0.344, 20.315], [8.825, 5.804, 25.16], [1.991, 3.984, 20.115], [3.407, 3.939, 21.728], [10.118, 4.051, 25.528], [8.064, 5.841, 19.822], [10.116, 0.554, 25.528], [4.864, 4.053, 25.554], [5.894, 7.565, 21.919], [4.821, 2.306, 23.597], [0.56, 5.589, 19.602], [5.769, 3.958, 18.201], [10.0, 9.466, 21.49], [3.323, 7.618, 21.76], [2.103, 2.298, 23.782], [4.589, 9.229, 21.449], [0.988, 7.551, 24.058], [8.824, 9.304, 25.16], [3.68, 8.83, 17.543], [7.347, 5.805, 23.781], [7.97, 8.328, 17.48], [3.674, 0.479, 17.816], [7.678, 7.554, 25.594], [6.233, 4.055, 24.078], [10.073, 9.304, 23.572], [3.94, 2.613, 16.27], [3.328, 9.081, 19.606], [0.537, 9.518, 19.706], [3.856, 9.249, 10.968], [2.108, 9.41, 16.335], [6.841, 7.58, 19.21], [10.424, 7.626, 17.682], [2.557, 7.121, 17.852], [3.088, 5.721, 20.039], [2.236, 0.596, 19.7], [4.234, 2.923, 11.574], [10.234, 0.096, 16.816], [4.69, 9.375, 15.857], [1.343, 3.63, 14.834], [9.022, 7.098, 15.898], [3.523, 0.557, 21.444], [9.854, 4.934, 16.608], [2.168, 4.324, 17.984], [5.983, 4.087, 21.8], [1.155, 7.598, 13.268], [5.332, 7.496, 15.029], [9.656, 5.618, 21.276], [8.47, 2.435, 15.213], [5.149, 7.301, 17.383], [3.458, 0.56, 15.271], [1.829, 7.54, 20.076], [0.893, 4.786, 10.971], [5.863, 9.478, 19.824], [10.382, 2.654, 15.995], [2.008, 5.336, 12.839], [4.134, 5.477, 18.085], [3.861, 2.595, 13.708], [5.557, 9.575, 13.002]]}, "structure_after_r2SCAN": {"cell_angstrom": [10.5, 10.5, 31.0], "elements": "O Si Si Si O O O Si O O O O O O O Si O O Si Si O O Si O O Si O O Si O Si O Si O Si O O O Si O O O O O Si Si O O O Si O O O O Si O O Si O O O O O Si O Si O Si Si Si O O O O Hf O O O Hf Hf O Hf O Hf Hf O O Hf O O O O Hf O O O O Hf Hf O O O Hf O O Hf O O O O Hf O Hf Hf O O Hf Hf Hf O O O O O O O O O Hf O O Hf Hf Hf Hf O O O O Hf O O O O O O Tb O O O Tb Tb O O O Tb O O O O Tb Tb Tb O O Tb Tb Tb O Tb O Tb O O", "tags": "000101011001010100111011011100010111100000010000100101010111101011000101121212111112222212121112122222221121222112121211212212111121221211222111111111111111111111111111111111", "positions_angstrom": [[7.743, 0.365, 5.733], [9.655, 6.299, 8.352], [7.18, 1.645, 6.608], [8.772, 6.871, 11.389], [1.966, 5.513, 5.936], [2.73, 3.888, 9.89], [10.245, 7.582, 7.567], [2.291, 9.31, 10.495], [3.531, 4.721, 14.847], [6.762, 8.245, 5.539], [7.498, 1.3, 8.187], [0.41, 2.67, 10.882], [8.402, 5.485, 7.702], [1.244, 6.072, 15.032], [0.429, 5.288, 8.274], [4.227, 3.195, 14.784], [3.124, 0.401, 6.96], [3.268, 7.054, 7.698], [0.532, 9.708, 15.539], [1.914, 4.827, 14.229], [7.217, 6.462, 11.223], [9.973, 4.476, 5.982], [5.632, 6.043, 11.248], [4.851, 7.018, 12.34], [5.882, 6.712, 7.526], [6.724, 1.93, 15.286], [8.969, 8.462, 11.61], [7.341, 9.902, 10.2], [1.796, 0.036, 7.83], [5.55, 1.588, 6.409], [4.544, 6.226, 8.284], [1.409, 8.143, 11.126], [3.195, 3.532, 8.376], [9.458, 6.451, 9.921], [6.356, 0.397, 12.659], [5.837, 3.328, 14.966], [7.98, 0.248, 12.502], [1.057, 1.199, 8.724], [6.973, 10.341, 8.735], [4.412, 6.795, 5.4], [4.245, 4.676, 7.902], [9.366, 8.758, 5.548], [4.045, 2.17, 8.485], [5.402, 4.516, 11.59], [7.913, 9.271, 6.128], [8.308, 4.665, 6.304], [7.144, 5.593, 5.501], [2.264, 9.379, 8.875], [5.686, 1.276, 11.511], [2.872, 6.86, 6.12], [5.365, 10.351, 8.377], [4.871, 6.427, 9.842], [7.734, 9.245, 7.777], [3.186, 8.714, 13.371], [6.051, 6.814, 5.914], [9.82, 0.25, 10.529], [7.751, 3.126, 6.278], [8.597, 9.985, 11.232], [6.163, 1.219, 16.628], [8.052, 8.46, 19.912], [10.2, 8.62, 14.629], [1.903, 3.441, 7.364], [9.83, 6.14, 12.36], [0.908, 4.65, 6.841], [6.072, 0.926, 14.151], [4.368, 8.598, 12.27], [0.64, 10.018, 6.859], [0.274, 8.526, 6.368], [4.538, 0.976, 7.527], [0.64, 1.192, 10.326], [1.712, 7.989, 5.73], [1.887, 0.349, 11.019], [3.104, 2.181, 19.271], [1.58, 5.368, 23.477], [9.585, 1.812, 21.137], [9.553, 1.873, 23.27], [1.072, 0.57, 14.819], [1.58, 8.869, 23.48], [4.13, 1.853, 21.175], [3.994, 5.47, 21.25], [8.038, 0.231, 18.533], [6.444, 3.809, 19.688], [-0.111, 7.172, 21.504], [3.046, 8.867, 24.877], [5.71, 0.124, 23.775], [6.826, 1.876, 23.478], [4.298, 5.374, 23.293], [5.71, 7.122, 23.776], [7.081, 6.748, 14.399], [4.341, 0.121, 25.25], [5.108, 5.438, 19.556], [7.156, 3.624, 25.294], [9.048, 9.073, 18.015], [0.306, 1.909, 19.512], [8.153, 3.072, 20.579], [6.823, 8.874, 23.48], [8.273, 0.204, 21.36], [3.046, 1.867, 24.877], [8.303, 1.873, 24.858], [9.595, 7.123, 25.225], [7.155, 0.125, 25.293], [9.551, 5.372, 23.27], [3.045, 5.368, 24.875], [4.298, 8.873, 23.294], [0.202, 3.566, 21.556], [0.527, 5.536, 17.231], [1.898, 7.117, 25.293], [5.49, 0.056, 21.69], [1.898, 3.618, 25.293], [4.341, 7.119, 25.25], [0.466, 0.118, 23.758], [5.665, 1.614, 19.641], [4.644, 1.654, 17.782], [0.466, 3.618, 23.755], [0.307, 0.115, 21.629], [1.898, 0.117, 25.298], [6.82, -0.116, 20.016], [8.303, 5.372, 24.858], [1.53, 3.568, 19.819], [2.915, 3.504, 21.426], [9.596, 3.619, 25.226], [7.655, 5.388, 19.476], [9.594, 0.122, 25.226], [4.341, 3.621, 25.251], [5.422, 7.145, 21.618], [4.299, 1.874, 23.294], [0.146, 5.182, 19.299], [5.422, 3.538, 17.923], [9.542, 9.045, 21.21], [2.871, 7.199, 21.429], [1.581, 1.866, 23.479], [4.132, 8.813, 21.126], [0.465, 7.119, 23.755], [8.302, 8.872, 24.858], [3.414, 8.425, 17.285], [6.825, 5.373, 23.478], [7.657, 7.952, 17.091], [3.316, 0.089, 17.471], [7.156, 7.122, 25.292], [5.71, 3.623, 23.776], [9.551, 8.872, 23.27], [3.666, 2.31, 16.03], [2.895, 8.695, 19.28], [0.107, 9.123, 19.467], [3.872, 9.105, 10.836], [1.95, 8.956, 15.905], [6.471, 7.133, 18.824], [10.111, 7.304, 17.46], [2.25, 6.733, 17.549], [2.659, 5.278, 19.703], [1.775, 0.206, 19.292], [4.215, 2.781, 11.407], [10.226, -0.234, 16.831], [4.582, 9.003, 15.711], [1.133, 3.466, 14.373], [8.83, 6.832, 15.486], [3.047, 0.153, 21.07], [9.603, 4.707, 16.161], [1.652, 3.869, 17.601], [5.499, 3.664, 21.512], [1.134, 7.574, 13.236], [5.155, 7.074, 14.867], [9.219, 5.203, 20.978], [8.29, 2.136, 15.194], [4.844, 6.828, 17.127], [3.342, 0.163, 14.991], [1.39, 7.153, 19.77], [0.834, 4.747, 10.92], [5.413, 9.016, 19.468], [10.307, 2.506, 15.752], [2.017, 5.353, 12.672], [3.738, 4.998, 17.765], [3.732, 2.41, 13.467], [5.692, 9.396, 12.716]]}, "notes_on_the_results": {"known_limit": "Where our DFT code holds a lanthanide's 4f shell in the core, it uses pslibrary's PAW files with an added f projector. That projector was set by agreement with VASP, so a repeat in VASP isn't wholly independent. "}, "run_times": ["melt and quench of 2 cells with the learned potential PET-MAD, 64 runs (174 atoms): 2,714 to 5,619 s each on 4 vCPUs (AMD EPYC, Intel Xeon).", "r²SCAN relaxation in our DFT code, 128 runs (174 atoms): 144 to 793 s each on 16 vCPUs (AMD EPYC, Intel Xeon).", "HSE06 single point in our DFT code, 4 runs (174 atoms): 538 to 1,112 s each on 16 vCPUs (AMD EPYC, Intel Xeon)."]}